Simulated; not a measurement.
{"title": "Selective deposition: binding and first reactions of hexyne [3-hexyne] on amorphous Ta₂O₅ with 4.7 OH per nm²", "notation": "A star marks what is bound to the surface. ·H marks a molecule or ligand that has taken up a hydrogen.", "series": [{"series": "Selective deposition: hexyne [3-hexyne] on each surface", "what_changes": "the surface"}, {"series": "Selective deposition: each inhibitor on amorphous Ta₂O₅ with 4.7 OH per nm²", "what_changes": "the inhibitor"}], "method": {"slab": "The slab was cut from a glass that the learned potential PET-MAD-S 1.6 quenched from the melt, and that r²SCAN+rVV10 relaxed to zero stress. Its lower part is held, and carries three split water molecules. That potential placed the water, and annealed the slab, and r²SCAN+rVV10 then chose among several forms. For this record DFT relaxed all but the 49 held atoms of the slab's 102 (Ta₂₄H₁₂O₆₆), in a periodic cell of 11.13 by 11.42 Å at 92° (1.27 nm²) that is 35 Å high.", "dft": "Plane-wave PAW DFT, with a cutoff of 540 eV (around which the plane waves fade out), the Γ point alone, Gaussian smearing of 0.01 eV and a dipole correction. Each gas is one molecule in a box, at the same cutoff. Structures were converged on r²SCAN+rVV10's own forces, to 0.03 eV/Å unless a doubt says otherwise, by our optimiser, in which a learned potential only chooses the next point. Each energy is then a single point with a search for lower electronic states, magnetic ones included. The values in HSE06-D3(BJ), optB88-vdW, rev-vdW-DF2 and ωB97M-V are such single points on r²SCAN+rVV10's structures, and not those methods' own minima or saddles.", "search_for_poses": "Poses of the whole molecule were proposed by the learned potential PET-MAD-S 1.6.0 and another learned potential, from 240 starts and by brief heating. DFT relaxed 7 of the lowest. The bound state is the lowest that stayed whole, of those and of the reactions' own starts, and a lower one may exist.", "search_for_reactions": "The sorts of reaction were chosen by rule, from the molecule's groups and the face's sites. Each was searched with the potential PET-MAD (PET-MAD-S 1.6, learned from r²SCAN without spin), with D3(BJ) added, from many docked starts at a few sites of each kind and from the lowest poses, by climbing from half-made bonds and by driving them. A second search with a learned potential proposed further paths. DFT followed the likeliest paths of the likeliest sorts, going by their tops and by how firmly their products are held. A product is its own path's, and a lower one may lie at another site. No barrier was searched for between the gas, the bound state and a path's own start. A lower path, or another reaction altogether, may exist.", "warnings": "The optimiser's points go through the program's interface for dynamics, which can warn of a trajectory's energy whenever the search jumps to an unrelated structure. A real change of electronic state at a given structure shows against its single point, and is then listed as a doubt.", "states": "All of these are r²SCAN+rVV10's, unless a key names another method. An atom's number is its place in the cell, and a bonded neighbour is any atom within about 1.3 times the sum of the covalent radii, which at a saddle can be a mere contact. An imaginary wavenumber is from DFT's curvature along a direction that the optimiser's model gave, so its size is a lower limit. A slab's gap and edges are those of the whole thin slab at its k-points, surface states and underside included, so they aren't the material's own. Where a molecule has no bound empty level, its LUMO is a state of its box. The dipole is the whole cell's, and is positive where its positive end is on top. Lists of vibrations hold the other atoms still, and so can give a smaller imaginary one. Positions are those of the molecule and the atoms that hold it, with the vacuum along +z."}, "known_errors": ["This method's transition states missed our check against measurements: r²SCAN+rVV10 put 18 of 19, mostly of small molecules on silicon and metals, lower against the gas than experiments do, and was off by 0.38 eV on average (76% of their mean size, or 3.7 decades in a rate at 250 °C), and rev-vdW-DF2 by 0.30 eV (59%). A second check judged r²SCAN+rVV10's mean errors by pass marks that we fixed beforehand. Its measurements are mostly of small molecules, and its desorptions mostly of weakly bound ones, near 200 K. The 55 free-energy barriers to desorption from metals were 22% off, mostly too high, which passes, but is no better than guessing one value for all (rev-vdW-DF2 was 30% off, mostly too low, and misses). Without Au and Ag r²SCAN+rVV10's error is 32%, which would miss. The 31 on bare oxides and graphite were 18% off, which passes (rev-vdW-DF2 was 29% off, and misses). The 20 prefactors of desorption were 1.5 decades off, mostly too high, which only just passes, but is no better than guessing one value for all. The 16 free-energy barriers to a first reaction on metals were 26% off, mostly too low, which misses (rev-vdW-DF2 was 26% off, mostly too low, and misses). The 14 free-energy barriers to a layer's decomposition on metals were 51% off, mostly too high, which misses, and is no better than guessing one value for all (rev-vdW-DF2 was 50% off, and misses). The worst was four times too high, in a perfect layer that left its fragments no free site, and 3 more layers gave no value. The 10 chances that a precursor reacts at a collision were 4.2 decades off, too high in 8, which misses, and is no better than guessing one value for all (rev-vdW-DF2 was 4.0 decades off, too high in 8, and misses). About half of those references are our estimates from the dose that saturates a face, whereas the calculation is for its best site. The 12 chances that H₂ or CH₄ reacts at a collision with a metal were 1.6 decades off, too high in 12, which passes (rev-vdW-DF2 was 1.0 decades off, too high in 10, and passes). The 43 full layers' densities were 27% off, which misses. On metals the outcome was right for 42 of 43 molecules that react on heating, and 18 of 27 that leave whole, which misses. Another 5 of its slowest cases hadn't ended. No rate was checked for a precursor of Mo, Ru or Hf, on a native oxide, or for any precursor on a layer.", "In r²SCAN+rVV10, 39 bound states moved by 0.02 eV on average (1% of the binding), and by 0.2 eV at most. The tops of 34 fastest reactions moved by 0.11 eV (11% of the barrier): four were lower by 0.1 to 0.5 eV, and three were higher, the worst by 0.8 and 1.2 eV. Once a slower reaction's top fell by 0.5 eV, which made it the fastest. Both searches share their potentials and their rules for sites, so they can miss the same path.", "Outside the rates, energies are electronic ones, extrapolated to no smearing, with no zero-point, thermal or entropy terms and no spin–orbit coupling. They hold for this slab and coverage, and the slab's size wasn't varied for this case.", "The face is one ideal slab, without steps, defects or impurities other than any that its description names, and it carries one such molecule in each cell.", "These are calculated steps on ideal slabs, and no forecast of whether or where a film grows, even where the methods agree. A rule that we built on such steps called 22 of 50 published cases of selective deposition rightly (44%), where always saying “no selectivity” gets 25.", "The Ta₂O₅ slab isn't in its lowest form. The values here count from the slab as it was prepared, unless they say otherwise."], "doubts": ["This is one patch of 1.3 nm² of one glass, whose sites differ from each other and from other patches'."], "binding": {"value": {"quantity": "adsorption energy, which is negative where it binds. With its sign turned it's the barrier to desorption, if none lies in the way of adsorption", "eV": {"r²SCAN+rVV10": -1.0, "HSE06-D3(BJ)": -1.12, "optB88-vdW": -1.1, "rev-vdW-DF2": -0.88, "ωB97M-V": -1.0}, "agreement": "The slab's 5 methods with dispersion agree on the sign, and span 0.24 eV, or 24% of r²SCAN+rVV10's value."}, "relaxed_poses_above_the_lowest_in_r²SCAN+rVV10_eV": "0.00, 0.01, 0.02, 0.02, 0.10, 2.67 (it reacted), 2.69 (it reacted). These are the relaxations' own energies, before any search for a lower magnetic state.", "shortest_distances_Å": {"its C to the face's H": 2.17}, "states": {"the surface alone": {"bonded_neighbours_Å": {"H99": "O82 0.96"}, "bader_charges_e": {"H99": 0.62}, "gap_eV": {"r²SCAN+rVV10": 3.77, "HSE06-D3(BJ)": 4.87}, "band_edges_from_the_vacuum_eV": {"r²SCAN+rVV10": {"highest_filled": -6.63, "lowest_empty": -2.87}, "HSE06-D3(BJ)": {"highest_filled": -7.41, "lowest_empty": -2.54}}, "dipole_e_Å": 0.37}, "the free molecule": {"bonded_neighbours_Å": {"C103": "H111 1.09, H109 1.09, H110 1.09, C104 1.53", "C105": "C106 1.21, C104 1.45", "C106": "C105 1.21, C107 1.45"}, "bader_charges_e": {"C103": 0.06, "C105": -0.21, "C106": -0.21}, "homo_lumo_gap_eV": {"r²SCAN+rVV10": 5.93, "HSE06-D3(BJ)": 6.21}}, "the bound molecule": {"bonded_neighbours_Å": {"H99": "O82 0.98", "C103": "H111 1.09, H110 1.09, H109 1.09, C104 1.53", "C105": "C106 1.21, C104 1.46", "C106": "C105 1.21, C107 1.46"}, "bader_charges_e": {"H99": 0.62, "C103": 0.04, "C105": -0.24, "C106": -0.24, "sum over the atoms from the gas": 0.07}, "gap_eV": {"r²SCAN+rVV10": 3.76, "HSE06-D3(BJ)": 4.74}, "dipole_e_Å": 0.35}}, "vibrations": {"method": "r²SCAN+rVV10, harmonic, with imaginary wavenumbers written as negative", "moving_atoms": "C6H10", "zero_point_energy_less_the_reactants_eV": 0.04, "wavenumbers_per_cm": [3128, 3109, 3108, 3091, 3066, 3042, 3032, 3014, 3009, 3005, 2288, 1507, 1502, 1492, 1491, 1465, 1457, 1407, 1387, 1338, 1334, 1286, 1284, 1151, 1103, 1094, 1082, 1073, 991, 928, 785, 783, 694, 519, 490, 397, 318, 258, 212, 182, 136, 106, 87, 80, 75, 64, 59, 28]}, "positions_Å": "O82 -2.46 4.19 17.61; H99 -1.52 4.04 17.87; C103 1.53 0.93 17.09; C104 0.37 1.88 16.79; C105 0.47 3.13 17.53; C106 0.62 4.15 18.17; C107 0.84 5.39 18.91; C108 0.08 6.59 18.33; H109 2.49 1.39 16.83; H110 1.41 0.01 16.52; H111 1.57 0.67 18.15; H112 -0.59 1.40 17.02; H113 0.34 2.10 15.72; H114 0.55 5.23 19.96; H115 1.91 5.60 18.91; H116 0.38 6.77 17.30; H117 0.30 7.48 18.92; H118 -1.00 6.42 18.35"}, "reactions": [{"sort": "addition of the face's O–H across its C≡C bond", "equation": "O–H* + hexyne → O–(hexyne·H)*", "outcome": "All the structures that it had calculated, on any proposed path, were then linked to their near neighbours. The top that is given is the highest structure on the lowest such chain from the whole molecule to a product of this sort, perhaps at another site. That product lies at about -1.6 eV in r²SCAN+rVV10, but the products that are given are the first search's. Any doubts or notes on a saddle or a path are the first search's. The product has a lower form, which a learned potential found and DFT relaxed, and the way to it wasn't calculated. The reaction energy is that form's.", "doubts": ["Its top is the highest structure on the lowest way through all that DFT's search calculated, and may be no true saddle.", "Some of these results are doubtful; see the notes after them."], "values": [{"quantity": "barrier, from the bound molecule to the approximate top", "eV": {"r²SCAN+rVV10": 1.32, "HSE06-D3(BJ)": 1.45, "optB88-vdW": 1.27, "rev-vdW-DF2": 1.25, "ωB97M-V": 1.59}, "agreement": "The slab's 5 methods with dispersion span 0.34 eV, or 26% of r²SCAN+rVV10's value."}, {"quantity": "energy of the approximate top, from the reactants apart", "eV": {"r²SCAN+rVV10": 0.32, "HSE06-D3(BJ)": 0.33, "optB88-vdW": 0.18, "rev-vdW-DF2": 0.37, "ωB97M-V": 0.59}, "agreement": "The slab's 5 methods with dispersion agree on the sign, and span 0.41 eV, or 128% of r²SCAN+rVV10's value."}, {"quantity": "reaction energy with all the products on the surface, from the reactants apart", "eV": {"r²SCAN+rVV10": -1.79, "HSE06-D3(BJ)": -1.9, "optB88-vdW": -1.83, "rev-vdW-DF2": -1.66, "ωB97M-V": -1.68}, "agreement": "The slab's 5 methods with dispersion agree on the sign, and span 0.24 eV, or 13% of r²SCAN+rVV10's value."}], "states": [{"state": "the approximate top", "lengths_Å": {"H99–C106": 1.16, "C105–O82": 3.13, "O82–H99": 1.67}, "bonded_neighbours_Å": {"O82": "Ta72 1.76", "H99": "C106 1.16", "C105": "C106 1.26, C104 1.38", "C106": "H99 1.16, C105 1.26, C107 1.49"}, "bader_charges_e": {"O82": -1.06, "H99": 0.31, "C105": -0.46, "C106": 0.15}, "gap_eV": {"r²SCAN+rVV10": 3.39, "HSE06-D3(BJ)": 4.51}, "dipole_e_Å": 0.44}, {"state": "the settled product", "bonded_neighbours_Å": {"O82": "C106 1.39, Ta72 1.88", "H99": "C105 1.09", "C105": "H99 1.09, C106 1.34, C104 1.50", "C106": "C105 1.34, C107 1.49, O82 1.39"}, "bader_charges_e": {"O82": -1.18, "H99": 0.02, "C105": -0.01, "C106": 0.43}, "gap_eV": {"r²SCAN+rVV10": 2.97, "HSE06-D3(BJ)": 3.83}, "dipole_e_Å": 0.36}], "vibrations_at_its_top": {"method": "r²SCAN+rVV10, harmonic, with imaginary wavenumbers written as negative", "moving_atoms": "C6H12O2", "zero_point_energy_less_the_reactants_eV": -0.07, "wavenumbers_per_cm": [3766, 3127, 3119, 3096, 3093, 3055, 3039, 3023, 3012, 2996, 2300, 2180, 1956, 1507, 1500, 1492, 1490, 1456, 1404, 1390, 1382, 1342, 1298, 1277, 1215, 1147, 1116, 1099, 1087, 1033, 1003, 993, 921, 862, 809, 785, 765, 700, 647, 602, 491, 446, 394, 366, 338, 292, 261, 230, 228, 209, 181, 158, 133, 115, 95, 88, 54, 44, 33, -222]}, "positions_Å": {"the approximate top": "Ta72 7.98 3.81 15.90; O82 8.51 4.08 17.56; H99 9.96 3.29 17.86; C103 12.67 5.93 19.28; C104 12.16 5.39 17.95; C105 11.62 4.12 17.86; C106 11.06 3.01 17.65; C107 11.42 1.66 17.12; C108 12.92 1.46 16.99; H109 11.83 6.18 19.94; H110 13.24 6.84 19.09; H111 13.30 5.21 19.78; H112 12.99 5.20 17.15; H113 11.57 6.09 17.34; H114 10.97 0.91 17.78; H115 10.92 1.55 16.15; H116 13.34 2.17 16.28; H117 13.13 0.44 16.64; H118 13.43 1.58 17.95", "the settled product": "Ta72 8.08 3.78 15.89; O82 8.78 4.19 17.59; H99 10.33 2.23 17.17; C103 13.01 2.00 17.09; C104 12.21 2.71 18.19; C105 10.81 3.01 17.77; C106 10.08 4.09 18.07; C107 10.45 5.25 18.92; C108 10.42 6.58 18.17; H109 12.52 1.06 16.81; H110 14.02 1.77 17.43; H111 13.09 2.62 16.19; H112 12.73 3.62 18.49; H113 12.20 2.07 19.08; H114 9.74 5.29 19.75; H115 11.44 5.08 19.35; H116 11.16 6.61 17.37; H117 10.63 7.41 18.85; H118 9.43 6.75 17.72"}, "notes_on_the_results": {"doubts": ["At the saddle none of the step's own bonds is clearly forming or breaking: each is either well beyond a bond's length or little changed by the unstable mode, in which H99 moves most. So it's either a very loose saddle or that of another motion on the way, such as a group's turning. Values that rest on it are this path's, and a better path may lie lower."]}}], "rates": {"about": "Rates are by transition-state theory, from each named method's energies on r²SCAN+rVV10's structures, with a value for each temperature. The spread is the range of the methods' logarithms. rev-vdW-DF2 and optB88-vdW are close kin, so their agreement shows little. Gases are ideal, with their translation, rigid rotation, symmetry number and spin. Calculated vibrations are r²SCAN+rVV10's harmonic ones, of the whole molecule and of the surface's light atoms that it engages. A small imaginary one counts as real, and any under 50 cm⁻¹ is raised to that. Every site is taken to cover 0.2 nm², to match the calculated one, to ignore its neighbours and to trap each molecule that strikes it while it's empty. Desorption follows from that by detailed balance. “At once” marks a constant over kT/h, about 10¹³ s⁻¹, where this theory fails and no spread is given. A reaction's rate is how fast an unreacted site is converted for good, if that were its only reaction. A product can fall back until its by-product leaves, or until a further step uses it up, which is assumed to take a second. Only the time that a site spends unreacted is counted, so a rate can exceed that step's. The rate includes the wait for a molecule, so it can't exceed the collisions, and methods that all reach that limit may still differ on the barrier. Tunnelling, other conformers and a weakly bound molecule's free gliding are left out, so the spread isn't the whole error. These are single steps on an ideal face, and not rates of growth.", "celsius": [150, 250, 350, 450], "gas_pressure_Pa": 10, "log10_collisions_with_a_site_per_second": [4.5, 4.4, 4.4, 4.3], "the_whole_molecule": {"vibrations": "calculated", "entropy_of_adsorption_J_per_mol_K_at_250_C_and_1_bar": -171, "desorption": {"log10_prefactor_per_second_at_250_C": 17.1, "arrhenius_activation_energy_eV_at_250_C": {"r²SCAN+rVV10": 0.88, "rev-vdW-DF2": 0.77, "optB88-vdW": 0.99, "HSE06-D3(BJ)": 1.01, "ωB97M-V": 0.88}, "log10_rate_constant_per_second": {"r²SCAN+rVV10": [6.5, 8.6, 9.9, 10.9], "rev-vdW-DF2": [7.9, 9.7, 10.9, 11.7], "optB88-vdW": [5.3, 7.6, 9.1, 10.2], "HSE06-D3(BJ)": [5.0, 7.3, 8.9, 10.0], "ωB97M-V": [6.5, 8.6, 9.9, 10.9], "spread": [2.9, 2.4, 2.0, 1.7]}}, "log10_share_of_sites_taken_if_it_did_not_react": {"r²SCAN+rVV10": [-2.1, -4.2, -5.6, -6.6], "rev-vdW-DF2": [-3.5, -5.3, -6.5, -7.4], "optB88-vdW": [-0.9, -3.2, -4.7, -5.8], "HSE06-D3(BJ)": [-0.7, -2.9, -4.5, -5.7], "ωB97M-V": [-2.1, -4.2, -5.6, -6.6], "spread": [2.8, 2.4, 2.0, 1.7]}}, "reactions": [{"equation": "O–H* + hexyne → O–(hexyne·H)*", "note": "An approximate top stands in for its transition state, so its rate is rough.", "vibrations": "calculated", "over_its_transition_state_from_the_bound_molecule": {"log10_prefactor_per_second_at_250_C": 11.3, "arrhenius_activation_energy_eV_at_250_C": {"r²SCAN+rVV10": 1.17, "rev-vdW-DF2": 1.1, "optB88-vdW": 1.13, "HSE06-D3(BJ)": 1.31, "ωB97M-V": 1.44}, "log10_rate_constant_per_second": {"r²SCAN+rVV10": [-2.7, 0.0, 1.8, 3.1], "rev-vdW-DF2": [-1.9, 0.6, 2.3, 3.5], "optB88-vdW": [-2.2, 0.4, 2.1, 3.4], "HSE06-D3(BJ)": [-4.4, -1.4, 0.7, 2.1], "ωB97M-V": [-5.9, -2.6, -0.4, 1.2], "spread": [4.0, 3.2, 2.7, 2.3]}}, "log10_reverse_rate_constant_per_second": {"r²SCAN+rVV10": [-10.0, -5.5, -2.5, -0.3], "rev-vdW-DF2": [-9.0, -4.7, -1.8, 0.3], "optB88-vdW": [-8.7, -4.5, -1.6, 0.4], "HSE06-D3(BJ)": [-11.4, -6.7, -3.5, -1.2], "ωB97M-V": [-11.9, -7.1, -3.8, -1.4], "spread": [3.2, 2.6, 2.2, 1.8]}, "log10_chance_that_a_colliding_molecule_reacts_before_it_leaves": {"r²SCAN+rVV10": [-9.3, -8.6, -8.2, -8.0], "rev-vdW-DF2": [-9.8, -9.1, -8.6, -8.6], "optB88-vdW": [-7.6, -7.2, -7.0, -7.4], "HSE06-D3(BJ)": [-9.4, -8.7, -8.2, -7.9], "ωB97M-V": [-12.5, -11.2, -10.3, -9.7], "spread": [4.9, 4.0, 3.3, 2.3]}, "log10_rate_per_site_per_second": {"r²SCAN+rVV10": [-4.8, -4.2, -3.8, -3.7], "rev-vdW-DF2": [-5.4, -4.7, -4.2, -4.3], "optB88-vdW": [-3.2, -2.8, -2.6, -3.1], "HSE06-D3(BJ)": [-5.0, -4.3, -3.9, -3.6], "ωB97M-V": [-8.0, -6.8, -6.0, -5.4], "spread": [4.8, 4.0, 3.4, 2.3]}}]}, "run_times": ["placing of the adsorbate's starts, by geometry alone: 3 s on 4 vCPUs (Intel Xeon).", "relaxations with a learned potential, and not DFT, 2 runs (118 atoms): 3 to 43 s each on one shared H100.", "anneals by molecular dynamics, and relaxations with a learned potential, and not DFT, 2 runs (118 atoms): 14 to 38 s each on one shared H100.", "search for poses with the learned potential PET-MAD-S 1.6.0 and D3 (118 atoms): 2,117 s on 16 vCPUs (AMD EPYC).", "r²SCAN+rVV10 relaxation, with the learned potential PET-MAD choosing the steps, 12 runs (102 to 118 atoms): 52 to 446 s each on 16 vCPUs (AMD EPYC).", "r²SCAN+rVV10 single point, with a search for lower electronic states, 10 runs (102 to 118 atoms): 98 to 373 s each on 16 vCPUs (AMD EPYC).", "r²SCAN+rVV10 relaxation of a molecule in the DFT code, with the learned potential PET-MAD choosing the steps (16 atoms): 26 s on 8 vCPUs (AMD EPYC).", "r²SCAN+rVV10 single point of a molecule in the DFT code, with a search for lower electronic states (16 atoms): 35 s on 8 vCPUs (AMD EPYC).", "search for the step's paths with the learned potential PET-MAD and D3(BJ) (118 atoms): 5,751 s on 16 vCPUs (AMD EPYC).", "first guesses at the step's saddles with the learned potential PET-MAD and D3(BJ) (118 atoms): 566 s on 16 vCPUs (AMD EPYC).", "searches for saddles and their ends with a learned potential, and not DFT, 3 runs (118 atoms): 54 to 226 s each on one shared H100.", "turning groups about their bonds, with no energies: 2 s on 4 vCPUs (AMD EPYC).", "checks of the proposed structures with the learned potential PET-MAD and D3(BJ) (118 atoms): 246 s on 8 vCPUs (AMD EPYC).", "r²SCAN+rVV10 search for saddles and their ends in the DFT code, with the learned potential PET-MAD choosing the steps (118 atoms): 9,681 s on 16 vCPUs (AMD EPYC).", "rev-vdW-DF2 single point, with a search for lower electronic states, 4 runs (102 to 118 atoms): 52 to 95 s each on 16 vCPUs (AMD EPYC).", "optB88-vdW single point, with a search for lower electronic states, 4 runs (102 to 118 atoms): 55 to 104 s each on 16 vCPUs (AMD EPYC, Intel Xeon).", "HSE06-D3(BJ) single point, with a search for lower electronic states, 3 runs (102 to 118 atoms): 20 to 24 s each on one H200.", "ωB97M-V single point, with a search for lower electronic states, 3 runs (102 to 118 atoms): 48 to 58 s each on one H200.", "rev-vdW-DF2 single point of a molecule in the DFT code, with a search for lower electronic states (16 atoms): 27 s on 8 vCPUs (AMD EPYC).", "optB88-vdW single point of a molecule in the DFT code, with a search for lower electronic states (16 atoms): 27 s on 8 vCPUs (AMD EPYC).", "HSE06-D3(BJ) single point of a molecule in the DFT code, with a search for lower electronic states (16 atoms): 35 s on 8 vCPUs (AMD EPYC).", "ωB97M-V single point of a molecule in the DFT code, with a search for lower electronic states (16 atoms): 96 s on 8 vCPUs (AMD EPYC).", "rev-vdW-DF2 single points on 3 structures in the DFT code, with a search for lower electronic states (118 atoms): 283 s on 16 vCPUs (AMD EPYC).", "optB88-vdW single points on 3 structures in the DFT code, with a search for lower electronic states (118 atoms): 273 s on 16 vCPUs (AMD EPYC).", "HSE06-D3(BJ) single points on 3 structures in the DFT code, with a search for lower electronic states (118 atoms): 84 s on one H200.", "ωB97M-V single points on 3 structures in the DFT code, with a search for lower electronic states (118 atoms): 147 s on one H200.", "r²SCAN+rVV10 force constants by finite differences in the DFT code, 10 runs (102 to 118 atoms): 172 to 1,271 s each on 16 vCPUs (AMD EPYC, Intel Xeon).", "r²SCAN+rVV10 force constants by finite differences in the DFT code (16 atoms): 436 s on 8 vCPUs (AMD EPYC).", "HSE06-D3(BJ) single point, with a search for lower electronic states (118 atoms): 543 s on 16 vCPUs (AMD EPYC).", "ωB97M-V single point, with a search for lower electronic states (118 atoms): 1,819 s on 16 vCPUs (AMD EPYC)."]}